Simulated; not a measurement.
{"formula": "BaSrAuIn", "space_group": "Amm2", "property": "Bader charges", "method": {"name": "r²SCAN, with Bader's analysis of the density", "program": "our DFT code", "known_error": "In our tests on over 100 crystals, our DFT code's and VASP's mean charges of an element differed by 0.01 e in the median, and by about 0.3 e at most, in perchlorates, where our DFT code's match a calculation with all the electrons."}, "notes": ["A Bader charge is not an oxidation state: in a salt it's usually smaller, and in an alloy it also counts how the atoms share the space.", "Our own script averages the atoms' charges, and gives any maximum of the density on a bond between two like atoms of a non-metal or metalloid to those atoms.", "Electrons between the atoms, as in an electride, count as an atom's unless the density has a maximum there.", "The values leave out spin–orbit coupling."], "values": {"mean_charges_e": {"Ba": 1.16, "Sr": 1.3, "Au": -1.48, "In": -0.98}, "mean_basin_volumes_Å3": {"Ba": 32.6, "Sr": 24.2, "Au": 42.1, "In": 42.8}}, "structure": {"cell": {"a": 4.928, "b": 4.601, "c": 12.51}, "sites": [["Ba", "2a", 0, 0, 0], ["Sr", "2b", 0.5, 0, 0.2814], ["Au", "2b", 0.5, 0, 0.5906], ["In", "2a", 0, 0, 0.7123]], "relaxed_in": "r²SCAN", "starting_structure": "a calculated one from the Alexandria database"}, "ground_state": {"method": "r²SCAN", "program": "our DFT code", "energy_above_hull_meV_per_atom": 100, "magnetic_order": "none"}, "run_times": {"this_property": ["Our DFT code, r²SCAN single point with Bader charges (4 atoms, 1,512 k-points): 29 s on 4 vCPUs (AMD EPYC)."]}}